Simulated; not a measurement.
{"formula": "(NH4)2C4N12", "space_group": "C2/m", "property": "band gap", "method": {"name": "HSE06, without phonons or spin–orbit coupling, but for the values that name the coupling", "program": "dft", "known_error": ""}, "notes": ["Coordinates of k are in the reciprocal axes of the conventional cell."], "values": {"band_gap_eV": 3.21, "gap_type": "indirect", "valence_top_at": "zone-boundary point k = (0, 0, 0.5)", "conduction_bottom_at": "zone-boundary point k = (0, 1, 0)", "least_direct_gap_eV": 3.27, "least_direct_gap_at": "Γ", "band_gap_with_spin_orbit_eV": 3.21}, "structure": {"cell": {"a": 9.665, "b": 11.47, "c": 5.901, "beta": 130.32}, "sites": [["C", "4i", 0.0958, 0, 0.4223], ["C", "4i", 0.2012, 0, 0.3268], ["H", "8j", 0.0418, 0.3471, 0.909], ["H", "8j", 0.1064, 0.2422, 0.1574], ["N", "4g", 0, 0.2959, 0], ["N", "8j", 0.0491, 0.1041, 0.4599], ["N", "8j", 0.1641, 0.4424, 0.8245], ["N", "8j", 0.248, 0.4033, 0.7299]], "relaxed_in": "r²SCAN+rVV10", "starting_structure": "a calculated one from the Materials Cloud three-dimensional crystals database, as copied in the data set Massive Atomic Diversity"}, "ground_state": {"method": "r²SCAN+rVV10", "program": "dft", "energy_above_hull_meV_per_atom": 277, "band_gap_eV": 1.81, "magnetic_order": "none"}, "notes_on_the_results": {"notes": ["Spin–orbit coupling doesn't change the gap in r²SCAN on this structure, and so is taken not to change HSE06's."]}, "run_times": {"this_property": ["HSE06 single point with band energies (26 atoms, 36 k-points, bands at 4 k-points): 13 s on 16 vCPUs (Intel Xeon).", "r²SCAN single point (26 atoms, 36 k-points): 8 s on 4 vCPUs (Intel Xeon).", "r²SCAN single point (26 atoms, 175 k-points): 5 s on 16 vCPUs (AMD EPYC).", "r²SCAN single point with band energies, 2 runs (26 atoms, 36 k-points): 4 s (bands at 29 k-points) and 8 s (bands at 94 k-points) on 16 vCPUs (Intel Xeon).", "r²SCAN+SOC single point with band energies (26 atoms, 36 k-points, with a search for the band edges over many further k-points): 11 s on 16 vCPUs (Intel Xeon).", "Together these used 11 vCPU-minutes.", "Of these, the runs added for a study of the band edges with spin–orbit coupling (methods run: r²SCAN, r²SCAN+SOC) used 8.0 vCPU-minutes.", "A calculation may also rest on runs that weren't added for it."]}}